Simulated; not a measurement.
{"formula": "BeSiAsP", "space_group": "Cc", "property": "point defect", "of": {"defect": "Al on Si's site"}, "method": {"name": "r²SCAN supercell at one k-point, searched from several starting structures in PBEsol, corrected for its size, and set against HSE06's band edges", "program": "VASP 6.6.1, with our DFT code for the band edges and the permittivity, and pydefect 0.10.1 for the correction", "known_error": "Twenty-four acceptors' levels were 0.26 eV from measured ones on average, and mostly too deep; formation energies were 0.5 eV off for Schottky and Frenkel pairs, nearly all in halides, and a like calculation of neutral oxygen vacancies was 0.8 eV off."}, "notes": ["Charges from +1 to −1 were calculated, in a supercell of 48 atoms whose images lie 9.8 Å apart. There, at one mean-value k-point, away from Γ, VASP relaxed six defect structures with PBEsol, and then, with r²SCAN, the best at each charge that the defect held. A relaxation stops, often at its first step in the second functional, once it is predicted to gain under 4 meV more in the first or 8 meV in the second, and that gain is counted. One that runs out of steps may have up to 50 meV left. The size correction (after Kumagai and Oba) uses a static permittivity of 10.1 to 10.5 by axis.", "Only the nearest neighbours are listed, so longer bonds may be left out.", "The remaining notes are on the crystal's structure and ground state.", "The gap in r²SCAN is typically 20 to 30% too narrow, by our tests."], "structure": {"cell": {"a": 7.39, "b": 7.39, "c": 6.372, "beta": 125.22}, "sites": [["Be", "4a", 0, 0.133, 0], ["Si", "4a", 0.0134, 0.3807, 0.4999], ["As", "4a", 0.1241, 0.1164, 0.7501], ["P", "4a", 0.1392, 0.3685, 0.2499]], "relaxed_in": "r²SCAN", "starting_structure": "a calculated one from the Open Quantum Materials Database"}, "values": {"host_band_gap_eV": 1.71, "stable_charges": [0, -1], "transition_levels": [{"charges": "0/-1", "above_valence_band_eV": 0.05, "below_conduction_band_eV": 1.66, "kind": "shallow acceptor"}], "formation_energy_with_fermi_level_at_valence_band_top_eV": {"0": 1.05, "-1": 1.1}, "formation_energy_with_fermi_level_in_mid_gap_eV": 0.24, "growth_for_these_energies": {"favours_the_defect": "most", "chemical_potentials_from_elements_at_0_K_eV": {"Al": -0.97, "Si": -0.47}, "in_equilibrium_with": ["solid BeSiP₂ from the Materials Project", "solid AlAs from the Materials Project", "solid BeAs₂ (structure by analogy)", "solid Be₃P₂ (structure by analogy)"]}}, "ground_state": {"method": "r²SCAN", "program": "our DFT code", "energy_above_hull_meV_per_atom": 4, "magnetic_order": "none"}, "notes_on_the_results": {"notes": ["Aligned by the mean electrostatic potential, HSE06's valence-band top lies 0.28 eV below r²SCAN's, and its conduction-band bottom 0.08 eV above r²SCAN's, whose gap is 1.35 eV with the supercell's settings. Unless it is said below, a deep level stays put while those edges move, so its depth changes by that edge's shift.", "The level (0/−1) is shallow: no deeper state of its hole was found by a search that began in PBEsol, and a hydrogen-like model with a calculated band mass of 0.36 free-electron masses binds it by roughly 0.047 eV.", "At a charge of −1, it has 2 P at 2.33 Å and 2 As at 2.41 Å, where Si had 2 P at 2.26 Å and 2 As at 2.35 Å.", "These energies put the crystal 4 meV per atom above its competing phases of other formulas, which is within the functional's error, so it is taken as level with them, which narrows the chemical potentials' range or fixes them.", "With the Fermi level less than 0.61 eV below the conduction-band bottom its energy is below zero, so it would form until it had pushed the Fermi level back."]}, "run_times": {"this_property": ["Our DFT code, r²SCAN single point (8 atoms, 75 k-points): 9 s on 4 vCPUs (AMD EPYC).", "Our DFT code, HSE06 single point with band energies, 2 runs (8 atoms, 5×5×5 k-mesh): 47 s (bands at 1 k-point) and 58 s (bands at 2 k-points) on 16 vCPUs (AMD EPYC).", "Our DFT code, r²SCAN single point with band energies (8 atoms, 128 k-points, bands at 4 k-points): 12 s on 4 vCPUs (AMD EPYC).", "Our DFT code, r²SCAN DFPT Γ-point phonons, permittivity and Born charges with their ground state (8 atoms, 147 k-points, 686-point k-mesh for the density and further k-points of its own for the field's response): 75 s on 16 vCPUs (AMD EPYC).", "pydefect, finite-size charge corrections, 5 runs: 2 s each on 4 vCPUs (Intel Xeon), summing to 10 s.", "Its runs, timed or not, include those on the perfect crystal, and any on an element, but not those behind its hull of competing phases."]}}